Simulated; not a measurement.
{"formula": "ScTaNbO6", "space_group": "P4_2nm", "property": "a calculation that gave no result", "of": {"calculation": "magnetocrystalline anisotropy", "settings": {"functional": "r2SCAN", "self-consistent": false}}, "method": {"name": "magnetocrystalline anisotropy, for the crystal as relaxed in r²SCAN", "program": "dft"}, "notes": ["The remaining notes are on the crystal's structure and ground state.", "r²SCAN can choose the wrong magnetic order, or give one to a crystal that really has none."], "caution": "The crystal's structure or ground state is in some doubt; see the notes after the results.", "structure": {"cell": {"a": 4.76, "c": 9.443}, "sites": [["Sc", "2a", 0, 0, 0], ["Ta", "2a", 0, 0, 0.3395], ["Nb", "2a", 0, 0, 0.6691], ["O", "4c", 0.1932, 0.1932, 0.4943], ["O", "4c", 0.2013, 0.2013, 0.1772], ["O", "4c", 0.2061, 0.2061, 0.8321]], "relaxed_in": "r²SCAN", "starting_structure": "a calculated one from the Alexandria database"}, "ground_state": {"method": "r²SCAN", "program": "dft", "energy_above_hull_meV_per_atom": 59, "magnetic_order": "antiferromagnetic"}, "notes_on_the_results": {"notes": ["The anisotropy is not settled, since second variation couldn't be solved, and self-consistent runs alone aren't made for an order of so low a symmetry. The finest k-mesh has 32 points, with a smearing of 0.05 eV.", "The remaining notes are on the crystal's structure and ground state.", "Without a U, the gap in r²SCAN of a compound with moments on an open d shell can be several times too narrow."]}, "run_times": {"this_calculation": ["r²SCAN single point with force-theorem magnetic anisotropy, stopped by an error (36 atoms, 32 k-points, spin-polarised): 2.1 min on 16 vCPUs (AMD EPYC).", "r²SCAN single point (36 atoms, 32 k-points, spin-polarised): 34 s on 16 vCPUs (AMD EPYC).", "pymatgen, Ewald sums of magnetic dipoles: 1 s on 4 vCPUs (AMD EPYC).", "Together these used 44 vCPU-minutes."]}}